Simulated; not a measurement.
{"formula": "Ba3Y(BO3)3", "space_group": "R-3", "property": "Seebeck coefficient against doping and temperature", "of": {"carriers": "holes"}, "method": {"name": "Boltzmann equation at a constant relaxation time, on r²SCAN's bands with spin–orbit coupling", "program": "The DFT code and BoltzTraP2 26.3.1", "known_error": "In our only tests with gaps over 1 eV in r²SCAN, on three oxides and TiCoSb, whose gaps reach 2.2 eV, it fell short of all 14 measured coefficients, typically by a third."}, "notes": ["BoltzTraP2 interpolated the bands from 92 k-points that symmetry leaves distinct, and misses further points near the edges by about 1 meV.", "Each mass is that of one parabolic band with as many holes and the same conductivity or Seebeck coefficient.", "The values without an axis are for grains of all orientations side by side.", "While one sign of carrier conducts, the coefficient depends on how the relaxation time changes with energy, and not on its length. The second set of values has scattering in proportion to the density of states, which in doped crystals missed measurements by more, nearly always falling short, and sometimes had the wrong sign.", "Doping only moves the Fermi level in the static crystal's bands, which is crude at 10²¹ per cm³. Phonon drag and polarons are left out, and whether the crystal can be so doped or so heated isn't calculated.", "The remaining notes are on the crystal's structure and ground state.", "The gap in r²SCAN is typically 20 to 30% too narrow, by our tests."], "caution": "Some of these results are doubtful; see the notes after them.", "structure": {"cell": {"a": 12.906, "c": 9.58}, "sites": [["Ba", "18f", 0.04, 0.4687, 0.3088], ["Y", "3a", 0, 0, 0], ["Y", "3b", 0, 0, 0.5], ["B", "18f", 0.0573, 0.1936, 0.2357], ["O", "18f", 0.0081, 0.2595, 0.1882], ["O", "18f", 0.0396, 0.8825, 0.1455], ["O", "18f", 0.0524, 0.1662, 0.3766]], "relaxed_in": "r²SCAN", "starting_structure": "a calculated one from the Materials Cloud three-dimensional crystals database, as copied in the data set Massive Atomic Diversity"}, "values": {"net_doping_per_cm3": [1e+18, 1e+19, 1e+20, 1e+21], "seebeck_coefficient_microvolt_per_K": {"300 K": [766, 568, 370, 169], "600 K": [798, 600, 401, 198], "900 K": [818, 620, 421, 220]}, "seebeck_coefficient_with_scattering_by_density_of_states_microvolt_per_K": {"300 K": [757, 559, 362, 175], "600 K": [797, 598, 400, 197], "900 K": [813, 614, 416, 213]}, "seebeck_coefficient_by_axis_microvolt_per_K": {"a": {"300 K": [765, 567, 368, 169], "600 K": [800, 602, 403, 201], "900 K": [820, 622, 423, 222]}, "c": {"300 K": [768, 570, 371, 168], "600 K": [795, 597, 398, 195], "900 K": [815, 617, 418, 216]}}, "conductivity_over_relaxation_time_1e18_per_ohm_m_s": {"300 K": [0.004, 0.04, 0.4, 3.7], "600 K": [0.0029, 0.029, 0.29, 2.7], "900 K": [0.0021, 0.021, 0.21, 2.0]}, "conductivity_over_relaxation_time_by_axis_1e18_per_ohm_m_s": {"a": {"300 K": [0.0036, 0.036, 0.36, 3.4], "600 K": [0.0027, 0.027, 0.27, 2.5], "900 K": [0.002, 0.02, 0.2, 1.8]}, "c": {"300 K": [0.0047, 0.047, 0.46, 4.4], "600 K": [0.0034, 0.034, 0.34, 3.1], "900 K": [0.0024, 0.024, 0.24, 2.2]}}, "fermi_level_below_the_valence_band_top_eV": {"300 K": [-0.17, -0.11, -0.05, 0.02], "600 K": [-0.4, -0.28, -0.16, -0.03], "900 K": [-0.63, -0.45, -0.27, -0.09]}, "conductivity_mass_in_electron_masses": {"300 K": [7.1, 7.1, 7.1, 7.6], "600 K": [9.6, 9.6, 9.7, 10], "900 K": [13, 13, 13, 14]}, "seebeck_mass_in_electron_masses": {"300 K": [8.3, 8.3, 8.2, 7.3], "600 K": [5.3, 5.3, 5.2, 4.7], "900 K": [4.1, 4.1, 4.1, 3.8]}, "highest_power_factor_over_relaxation_time_1e10_W_per_m_K2_s": {"300 K": 11, "600 K": 11, "900 K": 9.5}, "doping_at_that_power_factor_per_cm3": {"300 K": 8e+20, "600 K": 1e+21, "900 K": 1e+21}, "seebeck_coefficient_at_that_power_factor_microvolt_per_K": {"300 K": 186, "600 K": 198, "900 K": 220}, "gap_of_these_bands_eV": 5.39}, "ground_state": {"method": "r²SCAN", "program": "dft", "energy_above_hull_meV_per_atom": 6, "magnetic_order": "none"}, "notes_on_the_results": {"notes": ["The holes are so heavy that they may hop rather than move in bands, which the calculation assumes.", "The bands have a gap of 5.39 eV, against a gap of 5.41 eV without spin–orbit coupling.", "Within 0.3 eV of their top, the valence bands have maxima at the zone-boundary point k = (0, 1, 0.5) (one valley), at the zone-boundary point k = (0, 1, 0.5) (one valley, 0.03 eV lower), at Γ (one valley, 0.04 eV lower), at a point near k = (0, 0, 0.37) (2 valleys, 0.17 eV lower) and further off at other points. Here k is in the reciprocal axes of the conventional cell. Valleys with a barrier of under 15 meV between them count as one.", "The highest power factor is sought among the dopings of 10¹⁷ to 10²¹ per cm³ that give the coefficient the carriers' own sign, and leave the Fermi level within 0.5 eV of the gap. At 600 and 900 K it is still rising at one of those limits.", "The remaining notes are on the crystal's structure and ground state.", "The crystal lies 6 meV per atom above another structure of this formula, one from the Materials Project in space group P6_3cm."]}, "run_times": {"this_property": ["r²SCAN+SOC single point with band energies, 3 runs (32 atoms, 3×3×3 k-mesh): from 22 s (bands at 16 k-points) to 83 s (bands at 93 k-points) on 16 vCPUs (AMD EPYC), summing to 2.1 min.", "BoltzTraP2, band interpolation and Boltzmann transport (32 atoms, 27 bands, 92 irreducible k-points): 5 s on 4 vCPUs (AMD EPYC).", "BoltzTraP2, band interpolation and search for valleys (32 atoms, 27 bands, 92 irreducible k-points): 2 s on 4 vCPUs (AMD EPYC).", "Together these used 35 vCPU-minutes."]}}